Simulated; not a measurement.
{"formula": "C14H6CoKN2O8", "space_group": "I4_1/a", "property": "Bader charges", "method": {"name": "r²SCAN+rVV10, with Bader's analysis of the density", "program": "our DFT code", "known_error": "In our tests on over 100 crystals, our DFT code's and VASP's mean charges of an element differed by 0.01 e in the median, and by about 0.3 e at most, in perchlorates, where our DFT code's match a calculation with all the electrons."}, "notes": ["Sites are numbered by element in the order of the structure's list, and are given only where an element's atoms differ by 0.05 e or more.", "A Bader charge is not an oxidation state: in a salt it's usually smaller, and in an alloy it also counts how the atoms share the space.", "Our own script averages the atoms' charges, and gives any maximum of the density on a bond between two like atoms of a non-metal or metalloid to those atoms.", "The remaining notes are on the crystal's structure and ground state.", "The gap in r²SCAN+rVV10 is typically 20 to 30% too narrow, by our tests."], "values": {"mean_charges_e": {"K": 0.89, "Co": 1.47, "C": 0.64, "O": -1.2, "N": -1.32, "H": 0.15}, "charges_of_unlike_sites_e": {"C1": -0.03, "C2": 0.52, "C3": 0.0, "C4": 1.74, "O1": -1.25, "O2": -1.15}, "mean_basin_volumes_Å3": {"K": 20.4, "Co": 7.2, "C": 8.1, "O": 16.5, "N": 10.8, "H": 5.7}}, "structure": {"origin_choice": 2, "cell": {"a": 6.816, "c": 28.42}, "sites": [["K", "4a", 0, 0.25, 0.125], ["Co", "4b", 0, 0.25, 0.625], ["C", "8e", 0, 0.25, 0.4655], ["C", "16f", 0.0648, 0.0907, 0.7114], ["C", "16f", 0.0659, 0.0844, 0.7602], ["C", "16f", 0.1399, 0.4431, 0.3233], ["O", "16f", 0.041, 0.029, 0.9392], ["O", "16f", 0.1198, -0.0031, 0.633], ["N", "8e", 0, 0.25, 0.5606], ["H", "8e", 0, 0.25, 0.4273], ["H", "16f", 0.1208, 0.4546, 0.2222]], "relaxed_in": "r²SCAN+rVV10", "starting_structure": "a measured one from the Crystallography Open Database"}, "ground_state": {"method": "r²SCAN+rVV10", "program": "our DFT code", "energy_above_hull_meV_per_atom": 175, "magnetic_order": "none"}, "run_times": {"this_property": ["Our DFT code, r²SCAN+rVV10 single point with Bader charges (64 atoms, 64 k-points): 48 s on 16 vCPUs (AMD EPYC)."]}}